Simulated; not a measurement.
{"formula": "ZrIrIn", "space_group": "P-62m", "property": "Bader charges", "method": {"name": "r²SCAN, with Bader's analysis of the density", "program": "our DFT code", "known_error": "In our tests on over 100 crystals, our DFT code's and VASP's mean charges of an element differed by 0.01 e in the median, and by about 0.3 e at most, in perchlorates, where our DFT code's match a calculation with all the electrons."}, "notes": ["Sites are numbered by element in the order of the structure's list, and are given only where an element's atoms differ by 0.05 e or more.", "A Bader charge is not an oxidation state: in a salt it's usually smaller, and in an alloy it also counts how the atoms share the space.", "Our own script averages the atoms' charges, and gives any maximum of the density on a bond between two like atoms of a non-metal or metalloid to those atoms.", "Electrons between the atoms, as in an electride, count as an atom's unless the density has a maximum there.", "The values leave out spin–orbit coupling."], "caution": "The crystal's structure or ground state is in some doubt; see the notes after the results.", "values": {"mean_charges_e": {"Zr": 1.65, "Ir": -1.8, "In": 0.15}, "charges_of_unlike_sites_e": {"Ir1": -1.55, "Ir2": -1.92}, "mean_basin_volumes_Å3": {"Zr": 14.0, "Ir": 24.4, "In": 18.2}}, "structure": {"cell": {"a": 7.683, "c": 3.324}, "sites": [["Zr", "3f", 0.3903, 0, 0], ["Ir", "1a", 0, 0, 0], ["Ir", "2d", "1/3", "2/3", 0.5], ["In", "3g", 0.7216, 0, 0.5]], "relaxed_in": "r²SCAN", "starting_structure": "a calculated one from the Open Quantum Materials Database"}, "ground_state": {"method": "r²SCAN", "program": "our DFT code", "energy_above_hull_meV_per_atom": 4, "magnetic_order": "ferromagnetic", "kind_of_order_is_decided_in_this_method": false}, "notes_on_the_results": {"notes": ["The remaining notes are on the crystal's structure and ground state.", "The magnetic order is undecided, since the lowest states are too close to rank with confidence. DFT often gives a metal weak moments that the real one lacks, so this one's may not be real.", "Spin–orbit coupling takes the ground state's density of states at the Fermi level from 0.29 to 0.22 per eV per atom."]}, "run_times": {"this_property": ["Our DFT code, r²SCAN single point with Bader charges (9 atoms, 720 k-points, spin-polarised): 2.2 min on 4 vCPUs (AMD EPYC)."]}}